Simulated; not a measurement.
{"formula": "Sr3Pt2", "space_group": "R-3", "property": "plasma frequency and Fermi velocity", "method": {"name": "r²SCAN", "program": "The DFT code and BoltzTraP2 26.3.1", "known_error": "In our tests on 28 metals, its plasma frequencies missed the measured ones by 13% in the median and were mostly too high, most of all in the magnets Fe and FeSn, at 1.7 and 2.6 times the measured."}, "notes": ["BoltzTraP2 interpolated the bands from 222 irreducible k-points. The sums over the Fermi surface are at 300 K, without spin–orbit coupling. The plasma frequency is Drude's, unscreened. All electrons are taken to have one mean free path λ, which isn't calculated. Correlations that make electrons heavier are left out."], "structure": {"cell": {"a": 9.327, "c": 17.769}, "sites": [["Sr", "3a", 0, 0, 0], ["Sr", "6c", 0, 0, 0.2009], ["Sr", "18f", 0.014, 0.2663, 0.5936], ["Pt", "18f", 0.0213, 0.6068, 0.5654]], "relaxed_in": "r²SCAN", "starting_structure": "a calculated one from the Materials Project"}, "values": {"plasma_frequency_eV": 2.07, "rms_fermi_velocity_1e5_m_per_s": 3.58, "resistivity_times_mean_free_path_1e-16_ohm_m2": 43.2, "lowest_plasma_frequency_eV": 1.86, "highest_plasma_frequency_eV": 2.44, "resistivity_times_mean_free_path_along_best_axis_1e-16_ohm_m2": 33.4, "resistivity_times_mean_free_path_along_worst_axis_1e-16_ohm_m2": 50.6}, "ground_state": {"method": "r²SCAN", "program": "dft", "energy_above_hull_meV_per_atom": 0, "magnetic_order": "none"}, "notes_on_the_results": {"notes": ["The plasma frequency is 1.86 eV in the ab plane and 2.44 along c, with a root mean square of 2.07. On their own k-mesh, these sums have 0.38 states per eV and atom at the Fermi level.", "The resistivity times λ is 50.6 × 10⁻¹⁶ Ω m² in the ab plane and 33.4 along c, with a harmonic mean of 43.2."]}, "run_times": {"this_property": ["r²SCAN single point with band energies, 5 runs (15 atoms, 5×5×5 k-mesh): from 10 s (bands at 30 k-points) to 42 s (bands at 320 k-points) on 16 vCPUs (AMD EPYC), summing to 2.2 min.", "BoltzTraP2, band interpolation and Boltzmann transport, 3 runs (15 atoms, 6 bands): from 3 s (30 irreducible k-points) to 3 s (222 irreducible k-points) on 4 vCPUs (AMD EPYC), summing to 9 s.", "Together these used 36 vCPU-minutes."]}}